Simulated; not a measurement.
{"formula": "Ag2Nb(S2)(P2S6)", "space_group": "Pnma", "property": "relaxed structure and ground state", "method": {"name": "r²SCAN+D3", "program": "dft", "in_general": "The crystal is relaxed with density functional theory in a plane-wave PAW code, using r²SCAN+D3, with spin. That is r²SCAN, a meta-GGA functional, with the D3(BJ) correction for dispersion forces. DFT starts from a learned potential's guess (PET-MAD or PET-OMat) where that lies near the starting structure, and from the starting structure too where the guess goes far. A few collinear magnetic orders are tried wherever a moment survives, and the relaxation keeps the starting symmetry unless such an order lowers it. All this is at 0 K, for perfectly ordered crystals, without zero-point energy, spin–orbit coupling or a Hubbard U. D3 adds an attraction between pairs of atoms, whose strength goes by their elements and their numbers of neighbours. It is used with Becke–Johnson damping and without its three-body term. D4 has one, but its pair terms differ too, since they depend on charges and have other fitted numbers. In the binding between layers, chains or molecules, that difference outweighed the triples in about half of 38 crystals that we compared. For some elements the pairs' strength can change abruptly with the number of neighbours, which put steps of up to 75 meV per atom in the energies of their measured crystals as we scaled the cells. Such steps turned up with Cr, Mn, Fe, Co, Ni, Ge, Mo, Tc, Ru, Pd, In, Sn, W, Re, Tl and Pb, though seldom with some of them."}, "values": {"volume_Å3_per_atom": 20.91, "density_g_per_cm3": 3.83, "formation_energy_eV_per_atom": -0.486, "band_gap_eV": 1.86, "least_direct_gap_eV": 1.9, "magnetic_order": "none"}, "structure": {"cell": {"a": 12.185, "b": 26.483, "c": 6.738}, "sites": [["Ag", "8d", 0.0802, 0.0528, 0.0077], ["Ag", "8d", 0.1544, 0.0411, 0.5381], ["Nb", "8d", 0.1361, 0.696, 0.975], ["P", "8d", 0.1109, 0.6063, 0.3155], ["P", "8d", 0.1622, 0.6071, 0.6353], ["S", "4c", 0.032, 0.25, 0.0513], ["S", "4c", 0.1956, 0.25, 0.5073], ["S", "4c", 0.2929, 0.25, 0.749], ["S", "4c", 0.4365, 0.25, 0.2043], ["S", "8d", 0.0092, 0.6644, 0.2607], ["S", "8d", 0.0228, 0.6222, 0.7863], ["S", "8d", 0.0365, 0.5372, 0.2871], ["S", "8d", 0.2425, 0.5401, 0.6856], ["S", "8d", 0.2377, 0.1661, 0.1839], ["S", "8d", 0.248, 0.6215, 0.157]], "relaxed_in": "r²SCAN+D3", "starting_structure": "a measured one from the Crystallography Open Database", "before_relaxation": {"space_group": "Pnma", "cell": {"a": 12.219, "b": 26.372, "c": 6.752}, "sites": [["Ag", "8d", 0.0848, 0.0546, 0.0133], ["Ag", "8d", 0.1493, 0.0437, 0.5078], ["Nb", "8d", 0.1325, 0.6956, 0.9667], ["P", "8d", 0.1068, 0.6064, 0.3074], ["P", "8d", 0.1576, 0.6071, 0.6257], ["S", "4c", 0.0351, 0.25, 0.0604], ["S", "4c", 0.2002, 0.25, 0.4996], ["S", "4c", 0.2977, 0.25, 0.7404], ["S", "4c", 0.4388, 0.25, 0.1957], ["S", "8d", 0.005, 0.6645, 0.251], ["S", "8d", 0.0188, 0.6228, 0.7765], ["S", "8d", 0.0309, 0.5375, 0.2804], ["S", "8d", 0.2346, 0.5393, 0.6737], ["S", "8d", 0.2417, 0.1659, 0.1764], ["S", "8d", 0.2434, 0.6213, 0.1479]]}}, "measured": ["The calculation began from the structure of COD 1509676 (Wu and Bensch, Journal of Solid State Chemistry, 2008, doi:10.1016/j.jssc.2008.11.017)."], "notes_on_the_results": {"notes": ["Relaxed Ag₂Nb(S₂)(P₂S₆): space group Pnma, 104 atoms in the primitive cell, 20.91 Å³ per atom, 3.83 g/cm³", "Neighbours: Ag1 has 4 S (3 at 2.48 to 2.62 and 1 at 3.08 Å) and 1 Ag at 3.31 Å [AgS₄, with angles of 76, 98, 105 and 149°; 2 more S at 3.63 to 3.64 Å]. Ag2 has 5 S (4 at 2.57 to 2.69 and 1 at 3.04 Å) and 1 Ag at 3.31 Å. Nb has 8 S at 2.48 to 2.71 Å and 1 Nb at 2.86 Å. P1 and P2 have 3 S at 2.01 to 2.05 Å and 1 P at 2.24 Å. S1, S2, S3 and S4 have 1 S at 2.01 to 2.02 Å and 2 Nb at 2.48 to 2.51 Å. S5 and S9 have 1 P at 2.01 Å and 1 Nb at 2.61 Å (P–S–Nb 90 to 91°). S6 and S10 have 1 P at 2.02 Å, 1 Ag at 2.57 to 2.62 Å and 1 Nb at 2.69 to 2.71 Å. S7 has 1 P at 2.05 Å and 4 Ag (2 at 2.48 to 2.61 and 2 at 3.04 to 3.08 Å). S8 has 1 P at 2.05 Å and 3 Ag (1 at 2.49, 1 at 2.60 and 1 at 2.69 Å).", "DFT ends in this structure from the starting structure. From a learned potential's guess it ends with 16 of the 104 atoms over 0.15 Å from their places here, by up to 0.21 Å for Ag. That is 5 meV higher for all 104 atoms together.", "Formation energy: −0.486 eV per atom, from fcc Ag (space group Fm-3m), bcc Nb (space group Im-3m), black P (space group Cmce; measured enthalpies usually start from red P or else from white P, which lies higher) and orthorhombic S₈ (space group Fddd).", "Magnetism: no moments survive from a start with parallel spins.", "Band gap (r²SCAN+D3): 1.86 eV, indirect, from Γ to a point near k = (0.1, 0, 0.19). At their nearest, the two edges' k-points lie 0.19 Å⁻¹ apart. The least direct gap is 1.90 eV, at a point near k = (0, 0, 0.08). Here k is in the reciprocal axes of the conventional cell."]}, "run_times": {"this_calculation": ["The learned potential PET-MAD, first guess at the structure, which DFT may not use (104 atoms): 31 s on 4 vCPUs (AMD EPYC).", "r²SCAN+D3 single point, 4 runs (104 atoms): from 42 s (24 k-points) to 82 s (6 k-points, spin-polarised) on 16 vCPUs, summing to 3.6 min.", "r²SCAN+D3 relaxation, 3 runs (104 atoms, 6 k-points): from 71 s (8 steps) to 2.0 min (9 steps) on 16 vCPUs (AMD EPYC), summing to 4.6 min.", "r²SCAN+D3 single point with band energies, 3 runs (104 atoms, 6 k-points): from 81 s (bands at 17 k-points) to 4.7 min (bands at 20 k-points) on 16 vCPUs (Intel Xeon), summing to 10 min.", "s-dftd3, D3 dispersion energies at several volumes (104 atoms): 2 s on 4 vCPUs (AMD EPYC).", "Together these used 5.0 vCPU-hours."]}}